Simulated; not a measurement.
{"fragment": "TiCl2", "formula": "TiCl2", "face": "Ti₅Si₃(0001)", "about": "Part of a network of reactions for the thermal atomic layer deposition of Ti5Si3 on itself. The slab was cut from the crystal at rev-vdW-DF2's lattice (a = 7.444, c = 5.105 Å), and is 7.7 Å thick, with its lowest 53% of atoms held and Si and Ti outermost. In rev-vdW-DF2 it had the lowest surface energy of 13 endings of 3 low-index faces that aren't polar, each in its smallest cell, at chemical potentials midway between those of the film's equilibria with its two neighbouring solids. It's a magnet in rev-vdW-DF2, with up to 0.3 μB on an atom, and the learned potentials that proposed its structures take no spin. In rev-vdW-DF2's tests of this slab with Cl, CO and an adatom, a finer k-mesh than the energies' moved an energy of adsorption by up to 0.005 eV (0.2%), and more held layers by 0.08 eV (3.8%), where the percentages are of those energies' mean size. The moments lie in the slab's held underside, and the calculated crystal has none. They vary by a few μB a cell with the method and the k-mesh, at little cost in energy. r²SCAN+rVV10 would make the clean slab a stronger magnet, and 10 meV an atom lower than without spin, but that state isn't used.", "method": "Plane-wave PAW DFT. rev-vdW-DF2 made the structures and vibrations, from starts that learned potentials proposed, and r²SCAN+rVV10, optB88-vdW and RPBE are single points on those structures. optB88-vdW is close kin to rev-vdW-DF2, so their agreement shows little, and RPBE has no dispersion, so it binds large fragments too weakly. A star marks what is adsorbed. Each fragment is alone in its cell on a clean face, where a film that grows is crowded and rough. Energies are electronic, with no zero-point energy unless they say so. The slab is Ti54Si36, with its lowest 48 atoms held, in a cell of 1.44 nm² by 25 Å, with a dipole correction. Its k-mesh is 2×2 shifted for structures and 3×3 shifted for energies, which are extrapolated from a Gaussian smearing of 0.2 eV. Each energy had a search for lower electronic states. rev-vdW-DF2's also tested for a magnet, and the other methods have spin only where it found one. Free molecules and solids were relaxed in rev-vdW-DF2 too, in cells and meshes of their own, and each method has one cutoff for them and the slab. Atoms count as bonded within 1.22 times the sum of their covalent radii plus 0.1 Å, and hollows of different stacking aren't told apart. Wavenumbers are with the slab held still, so by the reduced mass the stretch of a bond to one of its atoms is too low, by up to about half where that atom is much the lighter.", "search": "The learned potential PET-MAD relaxed 112 starts, which were made by docking it at random sites. It then tried 64 changes to the lowest. Another learned potential relaxed 144 more starts. DFT relaxed 3 of the proposed structures.", "known_errors": ["Against 9 binding energies of H, O and small molecules on Ru, Rh and Ir, derived from measurements, the mean absolute error was 0.33 eV (29% of the mean size) in rev-vdW-DF2, 0.49 (43%) in r²SCAN+rVV10, 0.33 (29%) in optB88-vdW and 0.29 (25%) in RPBE. In rev-vdW-DF2, all of them were too strong. RPBE's error is mostly that of NH₃ and two alkanes, which it binds too weakly or not at all. In rev-vdW-DF2, 7 differences between them of over 0.2 eV (0.61 on average) were 25% off, and 100% had the right sign. So rev-vdW-DF2 missed our pass mark (0.2 eV and 25%, with differences under 50% off and 85% right in sign). Trends between faces are barely tested. No measured case had a halogen, a precursor or a large ligand, or was on Mo or a compound.", "In all 26 whole reactions that were checked against tabulated enthalpies (of metal halides, carbonyls and RuO₄), all four methods put the way from the gaseous precursor to the film too far uphill, by a mean 1.6 to 1.9 eV a molecule (47% to 57% of the mean size). Their spread doesn't show this error, and how it's shared among the steps is unknown.", "A random 75 early fragments were searched again, about three times as hard and from another seed. In rev-vdW-DF2 that found a state over 0.1 eV lower (3% of a mean formation energy) in 6 of them, by at most 0.8 eV. The larger ones among them had had about 50 to 65 starts on PET-MAD, where later ones have 112."], "first_starts_that_became_something_else_on_PET-MAD": {"TiCl* + Cl*": 17}, "formation_energy_eV": {"reaction": "Ti(solid) + 2 HCl(g) → TiCl2* + H2(g)", "rev-vdW-DF2": -4.75, "r²SCAN+rVV10": -4.99, "optB88-vdW": -4.84, "RPBE": -3.96, "range": "1.03 eV, 22% of their mean size (0.24 eV without RPBE)", "signs": "agree"}, "in_rev-vdW-DF2": {"bonded": "Ti to 3 Si and 4 Ti; Cl to 1 Ti (×2)", "bonds_to_the_slab_Å": {"Ti1–Ti(s)": [2.59, 3.02, 3.04, 3.37], "Ti1–Si(s)": [2.61, 2.74, 2.76], "Cl2–Ti(s)": [2.47], "Cl3–Ti(s)": [2.47]}, "own_bonds_Å": {"Ti1–Cl2": 2.41, "Ti1–Cl3": 2.42}, "bader_charge_e": -0.1, "bader_charges_e": {"Ti1": 1.23, "Cl2": -0.67, "Cl3": -0.67}, "work_function_eV": {"clean": 4.54, "with_it": 4.65}, "d_band_centre_of_the_bonded_atoms_when_clean_eV": 1.02, "moment_of_the_cell_μB": {"clean": 2.07, "with_it": 2.69}, "largest_move_of_a_slab_atom_Å": 0.23, "wavenumbers_cm-1": "79 81 101 122 166 171 202 282 305", "structure_Å": "Ti1 0.00 0.00 1.32; Cl2 1.83 1.14 2.40; Cl3 -2.04 0.70 2.42; Ti(s) 0.04 -0.18 -1.26; Ti(s) 2.16 1.65 0.00; Ti(s) 0.53 -2.96 -0.19; Ti(s) -2.64 0.79 0.03; Si(s) 2.15 -1.05 -0.02; Si(s) -1.75 -1.64 -0.04; Si(s) -0.34 2.11 -0.17"}, "doubts": ["Some of these results are doubtful; see the notes after them."], "notes_on_the_results": {"doubts": ["It has no spin in r²SCAN+rVV10, which would make the slab a stronger magnet. Its energy includes rev-vdW-DF2's change with spin less the clean slab's, of -0.05 eV.", "It had the program's warning on its electronic state: unconfirmed state.", "In DFT 1 of its 3 starts didn't stay whole, and the lowest of those became TiCl* + Cl*, so this minimum may be a high and short-lived one, whose energy is no guide to how strongly the face binds it."]}, "run_times": ["a search for a fragment's poses with the learned potential PET-MAD (93 atoms): 455 s on 16 vCPUs (AMD EPYC).", "relaxations with a learned potential, and not DFT (93 atoms): 11 s on one shared H100.", "rev-vdW-DF2 relaxation of a slab, 4 runs (90 to 93 atoms): 360 to 1,967 s each on 16 vCPUs (AMD EPYC, Intel Xeon).", "rev-vdW-DF2 single point on a slab, with a search for lower electronic states, 5 runs (90 to 93 atoms): 38 to 9,352 s each on 16 vCPUs (AMD EPYC, Intel Xeon).", "r²SCAN+rVV10 single point on a slab, with a search for lower electronic states, 2 runs (90 to 93 atoms): 239 to 334 s each on 16 vCPUs (AMD EPYC, Intel Xeon).", "optB88-vdW single point on a slab, with a search for lower electronic states, 2 runs (90 to 93 atoms): 889 to 1,414 s each on 16 vCPUs (AMD EPYC, Intel Xeon).", "RPBE single point on a slab, with a search for lower electronic states, 2 runs (90 to 93 atoms): 361 to 1,175 s each on 16 vCPUs (AMD EPYC).", "rev-vdW-DF2 force constants of an adsorbate by finite differences in the DFT code (93 atoms): 807 s on 16 vCPUs (AMD EPYC)."]}